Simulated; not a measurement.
{"formula": "Nb2ZnAl3", "space_group": "P6_3/mmc", "property": "optical response and colour of a metal", "method": {"name": "r²SCAN", "program": "dft", "known_error": "In our tests on 21 metals, its reflectance near 633 nm missed the measured one by 4 percentage points in the median, but by 19 to 28 in copper, TiN and AuAl₂, and in an earlier test by 38 in VN."}, "notes": ["The spectrum is that of independent particles, without local fields or spin–orbit coupling. The free electrons' damping isn't calculated, but taken as 0.1 eV. The transitions between bands are smeared by 0.1 eV, and their lifetimes, which would smooth peaks and dips, are left out.", "A reflectance is a flat surface's at normal incidence, and the colour is that of its mirror reflection in daylight. They and ε are means over polarisations. The film is free-standing and has that mean ε, and the sunlight is AM1.5G. The sphere is far smaller than the wavelength, and a value for a range is a mean over photon energy. The dip is the lowest clear local minimum from 390 to 750 nm, and its place is only rough.", "The lowest plasmon is taken as the first energy at which ε₁ rises through zero with an ε₂ under 2, or under 5 if that zero is sharp. The strongest peak of energy loss can lie far higher. Over 8 eV ε₁ often grazes zero, so the plasmon can be many eV wide, and another zero could have counted. Its energy hasn't been tested against measurement."], "values": {"unscreened_plasma_energy_of_free_electrons_eV": 3.72, "least_unscreened_plasma_energy_over_polarisations_eV": 3.5, "polarisation_of_plasmon_and_onset": "along c", "lowest_plasmon_eV": 17.31, "interband_onset_eV": null, "reflectance_percent": {"450 nm": 52, "550 nm": 52, "633 nm": 55, "650 nm": 55}, "permittivity_at_633_nm": {"ε1": 2.9, "ε2": 23}, "dip_in_reflectance": {"wavelength_nm": 390, "reflectance_percent": 45}, "interband_ε2": {"0.5 eV": 62, "0.75 eV": 42, "1 eV": 24, "1.25 eV": 22, "1.5 eV": 23, "2 eV": 22, "3 eV": 15, "5 eV": 13}, "colour_CIELAB": {"L*": 77, "a*": 1, "b*": 1, "C*": 2}, "sunlight_absorbed_by_an_opaque_piece_percent": 45, "daylight_through_a_10_nm_film_percent": 21, "width_of_hyperbolic_range_eV": 0.0, "absorption_of_a_small_sphere_in_water_um2_per_um3": {"400 to 700 nm": 13, "700 to 1350 nm": 5.2}, "mean_interband_ε2_from_800_to_2500_nm": 32}, "structure": {"cell": {"a": 5.134, "c": 8.108}, "sites": [["Nb", "4f", "1/3", "2/3", 0.0664], ["Zn", "2a", 0, 0, 0], ["Al", "6h", 0.8288, 0.6576, 0.25]], "relaxed_in": "r²SCAN", "starting_structure": "a calculated one from the Alexandria database"}, "ground_state": {"method": "r²SCAN", "program": "dft", "energy_above_hull_meV_per_atom": 25, "magnetic_order": "none"}, "notes_on_the_results": {"notes": ["The free electrons' plasma energy is 3.72 eV (3.5 across c and 4.1 along c). The plasmon is given for light polarised along c, where the crystal conducts best. That polarisation's ε₁ first rises through zero at 1.02 eV, but with an ε₂ of 36 that is too damped to count as a plasmon. The lowest zero that is sharp, or has little loss, is the plasmon at 17.31 eV.", "Up to 8 eV, the mean ε₂ of the transitions between bands has a local peak of 15 at 5.2 eV. For light polarised along c, the ε₂ of the transitions between bands is already over 1 at 0.3 eV, the lowest energy that is looked at, so no onset is given. A clear window, in which it stays under 1 just above the plasmon, is looked for only where the plasmon lies under 5 eV.", "At 633 nm, by axis, ε is 6.8 + 22i across c and −4.8 + 25i along c. Depending on the polarisation, it reflects 52% across c and 61% along c, a contrast of 9 points.", "The absorption of a small sphere of it in water has no strong, clear peak between 0.5 and 5 eV, but rises to 34 μm² per μm³ by 5 eV. The sphere's plasmon needs ε₁ near −3.5 and a small ε₂.", "From 3.80 eV to 4.42 eV, ε₁ is negative for one polarisation and positive for another, and that is the widest of several such stretches. But to count as hyperbolic it has to be larger in size than ε₂ in both, and no such range is 0.05 eV wide. Within that stretch it comes nearest at 4.11 eV, where ε is −0.90 + 13i across c and 0.89 + 12i along c."]}, "run_times": {"this_property": ["r²SCAN single point with independent-particle optics (12 atoms, 486 k-points, 126 bands, k·p interpolation between the k-points): 82 s on 4 vCPUs (AMD EPYC)."]}}